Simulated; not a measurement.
{"formula": "CoWO3F2", "space_group": "Cmcm", "property": "effective masses", "method": {"name": "r²SCAN+U without spin–orbit coupling or phonons, as the bare bands' conductivity masses, averaged over each edge's carriers at 300 K", "program": "The DFT code and BoltzTraP2 26.3.1"}, "notes": ["A carrier's mass is the harmonic mean over directions.", "The distance to the next band is the least at one k-point, among the states within 0.1 eV of the edge.", "Spin–orbit coupling on its heavy atoms can change the masses markedly.", "The moments are held in their order, which a real crystal may have lost at 300 K. Another order, even of nearly the same energy, can halve or double a heavy mass.", "Values are capped at 50 mₑ. A heavier mass is only rough, and the interpolation's noise can make it far too light.", "These masses can depend strongly on the U, and with the same U two codes differed by a quarter in one of our tests. Real carriers in such a crystal may hop as small polarons, which are left out.", "The remaining notes are on the crystal's structure and ground state.", "In our tests on oxides, the gap in r²SCAN with a U missed measured ones by 0.5 eV on average, and was about as often too wide as too narrow.", "r²SCAN+U can choose the wrong magnetic order, or give one to a crystal that really has none."], "caution": "Some of these results are doubtful; see the notes after them.", "structure": {"cell": {"a": 3.625, "b": 10.15, "c": 9.647}, "sites": [["Co", "4a", 0, 0, 0], ["W", "4c", 0, 0.2707, 0.25], ["O", "4c", 0, 0.8199, 0.25], ["O", "8f", 0, 0.1605, 0.1105], ["F", "8f", 0, 0.4319, 0.1072]], "relaxed_in": "r²SCAN+U (U = 2.3 eV on Co and 3 eV on W)", "starting_structure": "a calculated one from the Open Quantum Materials Database"}, "values": {"electron_mass_mₑ": 2.1, "electron_masses_by_direction_mₑ": {"along a": 0.99, "along c": 4.2, "along b": 6.9}, "electron_density_of_states_mass_mₑ": 2.7, "effective_density_of_conduction_states_at_300_K_per_cm3": 1.1e+20, "distance_to_the_next_conduction_band_of_its_spin_eV": 0.02, "hole_mass_mₑ": 8.4, "hole_masses_by_direction_mₑ": {"along c": 5.4, "along a": 6.1, "along b": "over 50"}, "hole_density_of_states_mass_mₑ": 10, "effective_density_of_valence_states_at_300_K_per_cm3": 8.3e+20, "distance_to_the_next_valence_band_of_its_spin_eV": 0.0}, "ground_state": {"method": "r²SCAN+U", "program": "dft", "energy_above_hull_meV_per_atom": 17, "magnetic_order": "antiferromagnetic"}, "notes_on_the_results": {"notes": ["Holes: 5.42 mₑ along c, 6.07 along a and 120 along b, with a harmonic mean of 8.39. Their density-of-states mass, with all bands and valleys, is 10.3 mₑ. At the edge's own wavevector, the next band of its spin lies 0.17 eV lower. Among the states within 0.1 eV of the edge, that vertical distance falls to zero.", "The magnetic cell is twice as large as the crystal's primitive cell. That folds the bands, so the next band can be the same one, brought from another wavevector.", "The remaining notes are on the crystal's structure and ground state.", "The crystal's relaxation began in space group P2_1/m with 14 atoms in the primitive cell, and ended within 0.03 Å of the higher symmetry of space group Cmcm."], "on_the_method": {"known_error": "We have no test on magnets or on bands as narrow as its holes', whose masses depend strongly on the functional and the U, and whose real carriers often hop as small polarons."}}, "run_times": {"this_property": ["r²SCAN+U single point with band energies, 5 runs (28 atoms, 120 k-points, spin-polarised): from 43 s (bands at 52 k-points) to 2.6 min (bands at 277 k-points) on 16 vCPUs (AMD EPYC), summing to 10 min.", "BoltzTraP2, band interpolation and Boltzmann transport (28 atoms, 16 bands, 559 irreducible k-points): 10 s on 4 vCPUs (Intel Xeon).", "Together these used 2.7 vCPU-hours."]}}